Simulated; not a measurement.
{"material": "amorphous SiO₂/largely crystalline HfO₂ with an oxide layer of 75% Po and 25% Ga", "family": "dipole layers between amorphous silica and largely crystalline hafnia", "design": {"dopant": "Po", "codopant": "Ga", "share": 25}, "added_cations_1e14_per_cm2": {"Ga": 1.81, "Po": 5.44}, "method": "Learned potentials made this structure. NEP89 quenched the two films, and PET-MAD relaxed them, and then, with every mass set to 25 u, melted the middle of the stack at 5000 K, held it at 3200 K for 4.5 ps, cooled it to 1400 K in 9 ps and then to 100 K, and relaxed it. r²SCAN at 500 eV (PAW, Γ point, dipole correction) then relaxed it for up to 12 steps, towards 0.12 eV/Å. Atoms tagged 0 stayed where the potentials put them, and those tagged 2 moved as one body. The undoped stacks' and crystalline oxides' values were calculated beforehand in the DFT code, with the same PAW files. A threshold shift is the vacuum step of a blank, which is the same stack with a layer of HfO₂, less this stack's.", "check_against_measurements": "This method missed its check: for six elements, differences between mean shifts were 0.32 V off, where 0.25 was allowed and predicting no change gives 0.44. That supports a large change's direction, and not its size. The other quantities are unchecked. No measured shift was compared for Ga. No measured shift was compared for Po.", "limits": "There is no silicon channel, gate metal or fixed charge, and the layer was put at the interface by hand. The potentials have no explicit long-range electrostatics. PET-MAD's energies favour large dipoles more than r²SCAN's do, so it probably exaggerates differences between layers. The slab's free faces can set its gap. The melt's height is fixed by an assumed volume for each oxide, which the added thickness mostly repeats.", "note": "This is one small glass. Its step scatters from glass to glass by 0.6 to 1.2 V, depending on the layer, so only the mean of many is a prediction. A state's shares are as the DFT code divides it among the atoms, and another division would give other shares.", "zero_of_the_shifts": "The blank only adds HfO₂ to HfO₂, which should shift nothing, yet its vacuum step lies 0.26 ± 0.05 V from that of the stack with no layer, for an unknown cause. So the zero of these shifts is unsure by about that much, and those from the blank were mostly more negative than the measured ones.", "threshold_shift_of_all_cells_V": {"mean": -0.705, "standard_error": 0.066, "cells": 123, "mean_from_the_stack_with_no_layer": -0.446}, "r2SCAN": {"vacuum_step_hafnia_less_silica_eV": -0.722, "slab_gap_eV": 2.095, "highest_filled_state_shares": {"O": 0.94, "Si": 0.0, "Hf": 0.05, "Po": 0.01, "Ga": 0.0}, "lowest_empty_state_shares": {"O": 0.47, "Si": 0.01, "Hf": 0.03, "Po": 0.49, "Ga": 0.0}, "threshold_shift_V": -0.886, "largest_force_left_eV_per_angstrom": 0.612, "dopants": {"Ga": {"effective_coordination_number": 4.36, "oxygen_bond_angstrom": 1.869, "share_of_its_oxygens_on_Si": 0.0, "share_of_its_oxygens_on_Hf": 1.0}, "Po": {"effective_coordination_number": 3.82, "oxygen_bond_angstrom": 2.107, "share_of_its_oxygens_on_Si": 0.18, "share_of_its_oxygens_on_Hf": 0.82}}, "Si_O_Si_bridges": 45, "oxygens_on_one_Si": 6, "O_O_bonds": 0}, "structure_from_the_learned_potentials": {"cell_angstrom": [10.5, 10.5, 29.0], "elements": "O O O Si O Si O Si O O O Si Si O Si O Si O O Si O O O Si Si O O O Si Si O Si O Si O Si O Si O Si O O Si O Si O O O O Si O O O O O O O O O O Si O Si O Si O O O O O Si O Hf Hf O Hf O O O O O O Hf O Hf Hf O Hf O Hf O O O O O Hf Hf Hf O O Hf O Hf O O O O Hf Hf O O O Hf O O O Hf O O Hf O O O Hf O O O O O O Hf O Hf O O O Hf O O Hf O O Hf O Po O O Po Po O O O Ga O O O O O O Ga Po O Po O O O Po", "tags": "11101001101000111110100100000011100101010110010010110101001111001000111022211212212212111122111211121212112121212212112221222121211121221212122111111111111111111111111", "positions_angstrom": [[2.45, 5.964, 9.881], [4.05, 1.514, 11.427], [4.724, 10.419, 9.578], [3.048, 6.274, 8.367], [5.555, 5.573, 9.334], [3.704, 4.766, 5.901], [3.866, 1.414, 7.412], [4.88, 0.177, 11.131], [1.253, 10.485, 12.132], [5.513, 8.206, 5.287], [3.686, 3.619, 12.52], [8.765, 9.824, 6.219], [5.03, 0.634, 8.229], [2.208, 0.648, 5.463], [2.344, 9.54, 11.337], [3.899, 9.598, 11.877], [5.625, 7.124, 8.923], [8.342, 7.513, 11.942], [8.306, 1.599, 9.812], [8.962, 6.721, 6.411], [4.081, 1.54, 18.41], [8.94, 5.704, 7.69], [10.147, 10.12, 5.375], [1.819, 6.445, 11.307], [7.987, 1.631, 8.206], [7.657, 6.452, 5.44], [0.04, 3.918, 8.848], [5.44, 9.821, 7.337], [5.764, 9.775, 5.73], [8.961, 4.293, 8.487], [5.983, 8.198, 12.922], [6.7, 7.371, 11.763], [1.233, 1.652, 8.549], [3.611, 1.467, 5.811], [2.461, 5.691, 5.298], [3.351, 4.834, 13.522], [8.666, 0.412, 7.409], [7.775, 1.282, 11.322], [1.766, 6.825, 7.545], [1.123, 0.065, 8.878], [6.324, 6.992, 7.484], [7.911, 4.425, 9.759], [3.876, 3.058, 11.031], [6.371, 1.542, 8.279], [6.106, 6.777, 5.879], [9.067, 0.59, 12.055], [8.414, 3.063, 7.557], [5.112, 5.533, 5.475], [2.336, 10.025, 9.79], [1.471, 6.856, 5.936], [6.301, 7.874, 10.209], [10.359, 10.35, 9.884], [4.819, 0.511, 5.135], [1.83, 8.042, 11.401], [8.879, 8.308, 6.816], [5.363, 3.483, 10.526], [3.632, 4.993, 7.522], [3.628, 3.132, 5.489], [0.277, 5.962, 11.567], [0.389, 2.218, 10.976], [10.498, 0.655, 11.308], [7.423, 2.682, 12.085], [1.202, 9.896, 5.881], [1.726, 8.403, 5.402], [6.419, 4.726, 10.381], [1.096, 9.805, 7.486], [4.09, 7.516, 8.565], [7.354, 10.024, 5.403], [6.472, 0.3, 11.361], [2.58, 3.307, 10.068], [1.05, 2.856, 9.622], [10.402, 6.494, 5.669], [4.15, 9.339, 23.431], [9.407, 9.334, 23.443], [5.297, 0.586, 23.865], [5.945, 0.544, 18.241], [1.525, 4.048, 20.243], [0.37, 2.334, 22.047], [6.523, 5.693, 11.709], [5.622, 5.838, 22.046], [5.293, 4.089, 23.86], [8.07, 1.228, 17.586], [4.146, 5.836, 23.431], [8.153, 2.335, 21.86], [8.0, 7.756, 16.765], [1.488, 0.586, 22.329], [6.597, 0.713, 13.941], [2.799, 5.71, 19.714], [7.483, 8.972, 15.27], [8.061, 0.482, 15.765], [0.373, 9.336, 22.048], [8.148, 5.838, 21.86], [9.506, 3.528, 18.677], [8.543, 5.952, 17.945], [6.328, 2.575, 18.559], [1.483, 7.585, 22.325], [8.21, 2.139, 19.504], [4.769, 3.458, 17.66], [4.634, 7.976, 15.469], [2.857, 0.591, 23.804], [2.896, 9.224, 19.629], [0.05, 7.581, 23.858], [5.2, 6.133, 15.936], [5.292, 7.587, 23.862], [2.661, 5.945, 12.589], [8.1, 2.494, 14.97], [8.111, 0.587, 23.822], [5.473, 9.444, 14.597], [4.147, 2.336, 23.433], [4.766, 9.523, 18.946], [2.896, 5.833, 21.842], [2.023, 0.554, 20.108], [1.484, 4.084, 22.326], [2.902, 9.347, 21.843], [3.954, 4.037, 19.466], [5.628, 9.339, 22.052], [2.558, 2.417, 19.5], [5.94, 0.14, 16.314], [2.853, 4.088, 23.799], [9.405, 2.332, 23.443], [0.368, 5.833, 22.043], [3.644, 0.134, 14.707], [8.107, 7.587, 23.816], [6.738, 4.087, 22.342], [0.05, 4.083, 23.861], [1.8, 8.986, 17.95], [2.9, 2.334, 21.842], [4.529, 2.578, 15.739], [2.854, 7.588, 23.794], [9.493, 0.616, 19.844], [8.485, 9.428, 19.845], [7.824, 6.109, 15.398], [9.402, 5.832, 23.442], [9.616, 7.815, 19.534], [8.107, 4.086, 23.816], [8.157, 9.344, 21.861], [1.685, 5.137, 16.403], [0.054, 0.584, 23.863], [1.691, 7.601, 20.241], [6.742, 0.588, 22.346], [3.777, 5.312, 17.06], [5.627, 2.337, 22.052], [6.737, 7.588, 22.343], [4.052, 7.224, 19.553], [9.519, 6.425, 13.193], [7.5, 4.127, 20.217], [6.199, 7.063, 17.478], [0.927, 8.822, 15.552], [2.733, 1.824, 15.422], [9.948, 10.412, 15.584], [2.384, 4.127, 14.656], [2.273, 3.058, 17.411], [5.684, 7.862, 19.032], [7.502, 9.251, 18.077], [6.966, 7.788, 20.288], [10.363, 8.1, 13.836], [1.314, 5.943, 18.28], [10.34, 4.781, 15.718], [10.087, 7.918, 16.82], [0.602, 7.68, 18.508], [8.473, 4.365, 16.524], [4.719, 5.327, 14.163], [9.149, 5.285, 19.815], [1.811, 6.868, 15.565], [6.193, 4.37, 16.501], [6.903, 0.493, 20.154], [6.389, 2.704, 13.909]]}, "structure_after_r2SCAN": {"cell_angstrom": [10.5, 10.5, 29.0], "elements": "O O O Si O Si O Si O O O Si Si O Si O Si O O Si O O O Si Si O O O Si Si O Si O Si O Si O Si O Si O O Si O Si O O O O Si O O O O O O O O O O Si O Si O Si O O O O O Si O Hf Hf O Hf O O O O O O Hf O Hf Hf O Hf O Hf O O O O O Hf Hf Hf O O Hf O Hf O O O O Hf Hf O O O Hf O O O Hf O O Hf O O O Hf O O O O O O Hf O Hf O O O Hf O O Hf O O Hf O Po O O Po Po O O O Ga O O O O O O Ga Po O Po O O O Po", "tags": "11101001101000111110100100000011100101010110010010110101001111001000111022211212212212111122111211121212112121212212112221222121211121221212122111111111111111111111111", "positions_angstrom": [[2.482, 5.916, 9.87], [4.211, 1.572, 11.637], [4.623, 10.583, 9.619], [3.048, 6.274, 8.367], [5.54, 5.532, 9.292], [3.704, 4.766, 5.901], [3.866, 1.414, 7.412], [4.947, 0.208, 11.175], [1.271, 10.457, 12.135], [5.513, 8.206, 5.287], [3.808, 3.825, 12.342], [8.765, 9.824, 6.219], [5.03, 0.634, 8.229], [2.208, 0.648, 5.463], [2.373, 9.521, 11.326], [3.921, 9.63, 11.872], [5.617, 7.088, 8.914], [8.242, 7.433, 12.028], [8.38, 1.617, 9.786], [8.962, 6.721, 6.411], [4.297, 1.212, 18.153], [8.94, 5.704, 7.69], [10.147, 10.12, 5.375], [1.683, 6.426, 11.197], [7.987, 1.631, 8.206], [7.657, 6.452, 5.44], [0.04, 3.918, 8.848], [5.44, 9.821, 7.337], [5.764, 9.775, 5.73], [8.961, 4.293, 8.487], [5.81, 8.007, 12.884], [6.628, 7.242, 11.755], [1.174, 1.629, 8.533], [3.611, 1.467, 5.811], [2.461, 5.691, 5.298], [3.162, 4.794, 13.457], [8.666, 0.412, 7.409], [7.796, 1.252, 11.262], [1.766, 6.825, 7.545], [1.104, 0.047, 8.881], [6.324, 6.992, 7.484], [7.919, 4.417, 9.756], [3.926, 3.028, 10.973], [6.371, 1.542, 8.279], [6.106, 6.777, 5.879], [9.08, 0.597, 12.065], [8.414, 3.063, 7.557], [5.112, 5.533, 5.475], [2.317, 10.006, 9.786], [1.471, 6.856, 5.936], [6.276, 7.802, 10.217], [10.355, 10.32, 9.901], [4.819, 0.511, 5.135], [1.911, 8.01, 11.409], [8.879, 8.308, 6.816], [5.379, 3.377, 10.343], [3.632, 4.993, 7.522], [3.628, 3.132, 5.489], [0.09, 6.07, 11.161], [0.406, 2.201, 10.98], [10.514, 0.635, 11.315], [7.341, 2.599, 12.044], [1.202, 9.896, 5.881], [1.726, 8.403, 5.402], [6.398, 4.652, 10.316], [1.096, 9.805, 7.486], [4.09, 7.516, 8.565], [7.354, 10.024, 5.403], [6.574, 0.186, 11.143], [2.602, 3.188, 10.036], [1.041, 2.835, 9.604], [10.402, 6.494, 5.669], [4.39, 8.925, 23.144], [9.646, 8.92, 23.156], [5.536, 0.172, 23.578], [6.132, 0.226, 17.988], [1.737, 3.629, 19.936], [0.61, 1.92, 21.76], [6.476, 5.57, 11.677], [5.862, 5.424, 21.759], [5.532, 3.675, 23.573], [8.336, 0.767, 17.371], [4.386, 5.422, 23.144], [8.392, 1.921, 21.573], [8.068, 7.408, 16.35], [1.728, 0.172, 22.042], [5.958, 0.579, 13.537], [2.964, 5.298, 19.351], [7.531, 8.75, 14.976], [8.277, 0.163, 15.546], [0.613, 8.922, 21.761], [8.388, 5.424, 21.573], [9.573, 3.229, 18.29], [8.525, 5.649, 17.692], [6.615, 2.307, 18.047], [1.722, 7.171, 22.038], [8.468, 1.784, 19.247], [4.924, 3.143, 17.434], [4.429, 7.976, 15.532], [3.096, 0.177, 23.517], [3.104, 8.798, 19.348], [0.29, 7.167, 23.571], [4.653, 6.079, 15.982], [5.532, 7.173, 23.575], [2.195, 5.771, 12.609], [7.885, 2.086, 14.812], [8.35, 0.173, 23.535], [5.385, 9.281, 14.484], [4.387, 1.922, 23.146], [4.96, 9.193, 18.7], [3.135, 5.419, 21.555], [2.234, 0.116, 19.841], [1.724, 3.67, 22.039], [3.141, 8.933, 21.556], [4.202, 3.603, 19.308], [5.868, 8.925, 21.765], [2.814, 1.995, 19.343], [6.145, -0.037, 16.045], [3.093, 3.674, 23.512], [9.644, 1.918, 23.156], [0.607, 5.419, 21.756], [3.442, -0.192, 14.794], [8.347, 7.173, 23.53], [6.978, 3.673, 22.055], [0.289, 3.669, 23.574], [1.954, 8.578, 17.688], [3.14, 1.92, 21.555], [4.446, 2.319, 15.505], [3.093, 7.174, 23.507], [9.717, 0.228, 19.59], [8.663, 9.058, 19.554], [8.166, 5.792, 15.061], [9.642, 5.418, 23.155], [9.796, 7.436, 19.382], [8.346, 3.672, 23.529], [8.396, 8.93, 21.574], [1.53, 4.627, 16.345], [0.294, 0.17, 23.576], [1.926, 7.176, 19.941], [6.982, 0.174, 22.059], [3.556, 4.932, 17.244], [5.866, 1.923, 21.766], [6.977, 7.174, 22.056], [4.251, 6.846, 19.136], [9.452, 6.106, 12.948], [7.687, 3.713, 19.963], [6.256, 6.821, 17.05], [1.07, 8.393, 15.383], [2.623, 1.537, 15.281], [10.16, 10.056, 15.35], [2.332, 3.851, 14.511], [2.277, 2.619, 17.206], [5.921, 7.549, 18.72], [7.611, 8.836, 17.829], [7.173, 7.341, 19.985], [10.454, 7.596, 13.756], [1.157, 5.516, 18.164], [10.274, 4.175, 15.601], [10.164, 7.611, 16.631], [0.718, 7.327, 18.285], [8.354, 4.049, 16.331], [4.437, 5.474, 14.136], [9.284, 4.986, 19.508], [1.978, 6.392, 15.586], [5.987, 4.358, 16.199], [7.114, 0.178, 19.852], [6.163, 2.528, 13.807]]}, "run_times": ["melt and quench of 2 cells with the learned potential PET-MAD, 64 runs (167 atoms): 2,151 to 11,276 s each on 4 vCPUs (AMD EPYC, Intel Xeon).", "r²SCAN relaxation, 127 runs (167 atoms): 520 to 3,984 s each on 16 vCPUs (AMD EPYC, Intel Xeon).", "HSE06 single point, 4 runs (167 atoms): 663 to 1,108 s each on 16 vCPUs (AMD EPYC, Intel Xeon)."]}